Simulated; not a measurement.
{"formula": "TlSrPSe4", "space_group": "P2_1/m", "property": "orbital make-up of the electronic states", "method": {"name": "r²SCAN+rVV10, with Löwdin's projections of the states", "program": "our DFT code", "known_error": "In our tests on 61 crystals, our DFT code and VASP agreed within 0.05 eV on a centre and 1 point on a share nine times in ten, but another choice of orbitals often changes a share by 10 to 60% of itself, and typically moves a centre by 0.1 eV, or by 0.3 for an early metal's d and 0.7 for a metal's p."}, "notes": ["Our DFT code projects the states on free atoms' orbitals, made orthogonal by Löwdin's method, and our own script averages over energy, so counts and shares are approximate.", "A shell's centre is the mean energy of the middle 80% of its filled states, over all its element's atoms, and its marks are the means around their 10% and 90% points. Its count includes its share of the bonds, so a formally empty shell has one too.", "Energies are from the valence-band top, and states are counted down to −17 eV. A shell may have gaps between its marks, so its centre is a mean and needn't be a level. Weight in a distant band can pull a mark far out, and the centre too.", "The shares of the highest filled and the lowest empty state are means over any states that are degenerate with them. Those within 0.3 eV can differ, since a flatter band nearby can outweigh that state.", "The rest of the states lies in shells that aren't named, such as most elements' outer s, or in no orbital, as between the atoms. Most metals' empty p shells aren't projected on, so their neighbours' counts and shares take in part of that weight.", "The empty d shell of Sr is projected on for the shares, and not for the counts.", "The d shell of Sr is wide enough to take in part of the neighbours' states, so its weight in the filled states can be too high.", "These states are calculated without spin–orbit coupling, which would split Se 4p and Tl 6p.", "The remaining notes are on the crystal's structure and ground state.", "The gap in r²SCAN+rVV10 is typically 20 to 30% too narrow, by our tests."], "structure": {"cell": {"a": 6.937, "b": 6.916, "c": 8.692, "beta": 107.55}, "sites": [["Tl", "2e", 0.2255, 0.25, 0.4259], ["Sr", "2e", 0.2639, 0.25, 0.9476], ["P", "2e", 0.7024, 0.25, 0.7961], ["Se", "2e", 0.8701, 0.25, 0.0577], ["Se", "2e", 0.8966, 0.25, 0.6388], ["Se", "4f", 0.5035, 0.0023, 0.2538]], "relaxed_in": "r²SCAN+rVV10", "starting_structure": "a calculated one from the Alexandria database"}, "values": {"filled_shells": {"Tl 6s": {"electrons_per_atom": 1.9, "centre_eV": -4.06, "lower_mark_eV": -5.5, "upper_mark_eV": -0.7}, "Tl 6p": {"electrons_per_atom": 1.0, "centre_eV": null, "lower_mark_eV": null, "upper_mark_eV": -0.8}, "P 3p": {"electrons_per_atom": 3.0, "centre_eV": null, "lower_mark_eV": null, "upper_mark_eV": -3.7}, "Se 4p": {"electrons_per_atom": 4.6, "centre_eV": -1.86, "lower_mark_eV": -5.3, "upper_mark_eV": -0.4}}, "shares_within_0.3_eV_of_the_valence_band_top_percent": {"Se 4p": 90, "Tl 6s": 3, "Sr 4d": 3, "Tl 6p": 1, "the rest": 2}, "shares_within_0.3_eV_of_the_conduction_band_bottom_percent": {"Se 4p": 38, "Tl 6p": 22, "Sr 4d": 7, "P 3p": 2, "Tl 6s": 1, "the rest": 30}, "shares_of_the_highest_filled_state_percent": {"Se 4p": 97, "Sr 4d": 2, "the rest": 1}, "shares_of_the_lowest_empty_state_percent": {"Se 4p": 35, "Tl 6p": 26, "Sr 4d": 4, "P 3p": 2, "Tl 6s": 2, "the rest": 31}}, "ground_state": {"method": "r²SCAN+rVV10", "program": "our DFT code", "energy_above_hull_meV_per_atom": 6, "magnetic_order": "none"}, "notes_on_the_results": {"notes": ["Part of Tl 6p lies far down, among the s bands, which pull its lower mark down to −13.3 eV, and can pull its centre too, which comes out at −4.00 eV, so neither is given as a value.", "Part of P 3p lies far down, among the s bands, which pull its lower mark down to −12.5 eV, and can pull its centre too, which comes out at −6.37 eV, so neither is given as a value."]}, "run_times": {"this_property": ["Our DFT code, r²SCAN+rVV10 single point with density of states, 2 runs (14 atoms, 48 k-points, 504-point k-mesh for the density of states): 66 to 70 s each on 16 vCPUs (Intel Xeon).", "Of these, the runs added for the analysis of the shells (methods run: r²SCAN+rVV10) used 19 vCPU-minutes.", "Of these, the runs added for the analysis of the band edges (methods run: r²SCAN+rVV10) used 18 vCPU-minutes.", "A calculation may also rest on runs that weren't added for it."]}}